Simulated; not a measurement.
{"formula": "NaBaSbS3", "space_group": "P2_1/c", "property": "electric field gradients and quadrupole couplings", "method": {"name": "r²SCAN+rVV10", "program": "dft", "known_error": "In our tests on 74 crystals, 83 quadrupole couplings of various elements lay typically 10% from the measured ones, and within 25% four times in five, though small ones can be far off."}, "notes": ["The gradients are for atoms at rest. Vzz is the tensor's principal value of largest size. A coupling is the size of eQVzz/h, for the isotope's tabulated quadrupole moment Q (Stone, IAEA, INDC(NDS)-0833, 2021). A site's number counts its element's sites in the structure's order.", "Spin–orbit coupling is left out, which can move the gradients at and beside Sb. In our tests it moved some heavy elements' by next to nothing, and Bi's in Bi₂Se₃ by over half.", "The remaining notes are on the crystal's structure and ground state.", "The gap in r²SCAN+rVV10 is typically 20 to 30% too narrow, by our tests."], "values": {"sites": {"Na": {"Vzz_1e21_V_per_m2": -1.09, "asymmetry": 0.58, "isotope": "23Na", "quadrupole_coupling_size_MHz": 2.73, "highest_NQR_line_MHz": 1.44}, "Ba": {"Vzz_1e21_V_per_m2": -2.14, "asymmetry": 0.07, "isotope": "137Ba", "quadrupole_coupling_size_MHz": 12.2, "highest_NQR_line_MHz": 6.1}, "Sb": {"Vzz_1e21_V_per_m2": -25.7, "asymmetry": 0.17, "Vzz_axis": "at 52° to its shortest bond (to S)", "isotope": "121Sb", "quadrupole_coupling_size_MHz": 338, "highest_NQR_line_MHz": 101}, "S1": {"Vzz_1e21_V_per_m2": 14.0, "asymmetry": 0.13, "isotope": "33S", "quadrupole_coupling_size_MHz": 23.6, "highest_NQR_line_MHz": 11.8}, "S2": {"Vzz_1e21_V_per_m2": 14.1, "asymmetry": 0.14, "isotope": "33S", "quadrupole_coupling_size_MHz": 23.7, "highest_NQR_line_MHz": 11.9}, "S3": {"Vzz_1e21_V_per_m2": 14.1, "asymmetry": 0.16, "isotope": "33S", "quadrupole_coupling_size_MHz": 23.7, "highest_NQR_line_MHz": 11.9}}}, "structure": {"cell": {"a": 6.059, "b": 14.215, "c": 7.785, "beta": 105.29}, "sites": [["Na", "4e", 0.2471, 0.2098, 0.0674], ["Ba", "4e", 0.3319, 0.5816, 0.7266], ["Sb", "4e", 0.127, 0.5976, 0.1656], ["S", "4e", 0.1946, 0.0421, 0.8581], ["S", "4e", 0.2414, 0.7175, 0.3924], ["S", "4e", 0.2866, 0.1199, 0.3901]], "relaxed_in": "r²SCAN+rVV10", "starting_structure": "a measured one from the Crystallography Open Database"}, "ground_state": {"method": "r²SCAN+rVV10", "program": "dft", "energy_above_hull_meV_per_atom": 0, "magnetic_order": "none"}, "notes_on_the_results": {"notes": ["By Löwdin's projections, Sb's p orbital along the axis of Vzz holds 1.04 electrons, and the two across it 0.75 each on average. These counts move charge from anions to cations, so they compare only between sites with like neighbours, and to about 0.03 electron. In our tests such counts followed large changes of a gradient, but not always those of about 10%."]}, "run_times": {"this_property": ["r²SCAN+rVV10 single point with electric field gradients (24 atoms, 72 k-points): 21 s on 16 vCPUs (AMD EPYC).", "r²SCAN+rVV10 single point (24 atoms, 72 k-points): 25 s on 16 vCPUs (AMD EPYC).", "Together these used 12 vCPU-minutes."]}}